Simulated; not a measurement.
{"formula": "Sn4TeSe3", "space_group": "Pm", "property": "surface energy and work function", "of": {"face": "(0 0 1)", "terminations": ["half a plane of Te, with 2 Sn at 1.99 Å beneath it as cut", "half a plane of Te, with Se at 0.09 Å beneath it as cut"]}, "method": {"name": "r²SCAN+rVV10 on a slab", "program": "dft", "known_error": "In our r²SCAN tests, work functions were 0.2 eV too low on average and up to 0.7 (37 faces of 16 crystals), and five elements' mean surface energies within 21% of measurement; compounds' are untested."}, "notes": ["The surface stress is rough: in our test on one face of a metal, it went from 0.8 to 1.9 N/m with the mesh and the thickness.", "The cut leaves half of one plane on each side, and a face that ends in a whole plane can have very different values.", "The cut breaks 9.4 Sn–Se (3.21 to 3.28 Å) and 9.4 Sn–Te (3.05 to 3.19 Å) bonds per nm², for the two new faces together.", "The slab's two sides differ, so its energy and stress are their means, and any pair of numbers is in the order of the terminations.", "The slab is bare and stoichiometric. A learned potential (PET-OMat) chose its cut and starting positions, from which r²SCAN+rVV10 relaxed it, with its middle held. A reconstruction may have been missed, and no other thickness was tried.", "The values leave out spin–orbit coupling."], "caution": "Some of these results are doubtful; see the notes after them.", "structure": {"cell": {"a": 7.427, "b": 4.283, "c": 7.551, "beta": 109.25}, "sites": [["Sn", "1a", 0, 0, 0], ["Sn", "1a", 0.4896, 0, 0.5107], ["Sn", "1b", 0.0229, 0.5, 0.5196], ["Sn", "1b", 0.5017, 0.5, 0.9975], ["Te", "1a", 0.7572, 0, 0.2783], ["Se", "1a", 0.2581, 0, 0.7799], ["Se", "1b", 0.2596, 0.5, 0.2904], ["Se", "1b", 0.7598, 0.5, 0.7889]], "relaxed_in": "r²SCAN+rVV10", "starting_structure": "a calculated one from the Alexandria database", "slab": {"atoms": 32, "thickness_A": 14.3, "surface_cell": {"a": 7.43, "b": 8.57, "gamma": 90.0}}}, "values": {"mean_surface_energy_J_per_m2": 0.46, "work_function_eV": null, "mean_tensile_surface_stress_averaged_over_directions_N_per_m": 1.0, "outer_atoms_move_out_from_slab_middle_A": [{"Te": 0.17}, {"Te": 0.21}]}, "ground_state": {"method": "r²SCAN+rVV10", "program": "dft", "energy_above_hull_meV_per_atom": 41, "magnetic_order": "none"}, "notes_on_the_results": {"notes": ["The crystal has next to no gap, but the slab has one of 0.22 eV, and its Fermi level is taken at the middle of that. So its levels are unreliable, and aren't given as values.", "Another cut of this face gives 0.44 J/m², as the mean of its two sides.", "Another cut of this face gives 0.5 J/m², as the mean of its two sides.", "The remaining notes are on the crystal's structure and ground state.", "Another structure of this formula, one from the Materials Project in space group Pm too but with its atoms arranged differently, lies 27 meV per atom below the crystal.", "The ground state's bands, in r²SCAN+rVV10, touch or overlap only slightly, and that functional can close a real gap."]}, "run_times": {"this_property": ["The learned potential PET-OMat, first guess at the structure, which DFT may not use (8 atoms): 9 s on 4 vCPUs (AMD EPYC).", "The learned potential PET-OMat, screening and relaxations of candidate slabs, 3 runs (at most 128 atoms): from 53 s (1 face) to 2.8 min (13 faces) on 16 vCPUs (AMD EPYC), summing to 4.6 min.", "r²SCAN+rVV10 relaxation in a fixed cell, 7 runs (cell with vacuum): from 24 s (16 atoms, 45 k-points, 6 steps) to 68 s (32 atoms, 25 k-points, 5 steps) on 16 vCPUs, summing to 5.6 min.", "r²SCAN+rVV10 single point, 11 runs: from 22 s (8 atoms, 1,001 k-points) to 92 s (24 atoms, 91 k-points, cell with vacuum) on 16 vCPUs, summing to 8.0 min.", "r²SCAN+rVV10 single point with band energies, 7 runs (cell with vacuum): from 34 s (16 atoms, 104 k-points, bands at 26 k-points) to 2.0 min (32 atoms, 56 k-points, bands at 16 k-points) on 16 vCPUs, summing to 7.5 min.", "Together these used 6.9 vCPU-hours.", "These runs were for 7 cuts of its faces together."]}}